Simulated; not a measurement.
{"formula": "Pt2NiIn", "space_group": "I4/mmm", "property": "electric field gradients and quadrupole couplings", "method": {"name": "r²SCAN", "program": "our DFT code", "known_error": "These runs use our DFT code's usual PAW data, as the ground state did."}, "notes": ["The gradients are for atoms at rest. Vzz is the tensor's principal value of largest size. A coupling is the size of eQVzz/h, for the isotope's tabulated quadrupole moment Q (Stone, IAEA, INDC(NDS)-0833, 2021).", "Spin–orbit coupling is left out, which can move the gradients at and beside Pt and In. In our tests it moved some heavy elements' by next to nothing, and Bi's in Bi₂Se₃ by over half.", "We haven't compared a gradient at Pt with measurement, so the known error doesn't cover it.", "The gradients are those of the magnetic state, whose order, uneven filling of the orbitals or slight distortion can give a site a gradient or an asymmetry that the structure's symmetry forbids. Where it makes a site's atoms differ, the largest is given. An NQR line leaves out the hyperfine field of that order, which would split it.", "The remaining notes are on the crystal's structure and ground state.", "r²SCAN can give a metal moments that are too large, or that the real one lacks, and can choose the wrong order."], "caution": "Some of these results are doubtful; see the notes after them.", "values": {"sites": {"Pt": {"Vzz_1e21_V_per_m2": 14.3, "asymmetry": 0.05, "Vzz_axis": "along c"}, "Ni": {"Vzz_1e21_V_per_m2": -10.2, "asymmetry": 0.14, "isotope": "61Ni", "quadrupole_coupling_size_MHz": 39.9, "highest_NQR_line_MHz": 20.0}, "In": {"Vzz_1e21_V_per_m2": -4.28, "asymmetry": 0.52, "isotope": "115In", "quadrupole_coupling_size_MHz": 79.9, "highest_NQR_line_MHz": 13.0}}}, "structure": {"cell": {"a": 4.018, "c": 7.56}, "sites": [["Pt", "4d", 0, 0.5, 0.25], ["Ni", "2a", 0, 0, 0], ["In", "2b", 0, 0, 0.5]], "relaxed_in": "r²SCAN", "starting_structure": "a calculated one from the Alexandria database"}, "ground_state": {"method": "r²SCAN", "program": "our DFT code", "energy_above_hull_meV_per_atom": 45, "magnetic_order": "ferromagnetic", "kind_of_order_is_decided_in_this_method": false}, "notes_on_the_results": {"notes": ["By Löwdin's projections in our DFT code, Pt's d orbitals hold 9.10 electrons, and dxy + dx²−y² − (dxz + dyz)/2 − dz² is −0.05, with z along the axis of Vzz. These counts move charge from anions to cations, so they compare only between sites with like neighbours, and to about 0.03 electron. A positive imbalance makes Vzz more positive, but uneven p orbitals, which aren't counted, often outweigh it.", "The gradient at Pt is what is left of large parts that cancel.", "The gradient at Ni is less sure than the known error says. In our repeats of gradients over 0.3 × 10²¹ V/m² that passed our other checks, our DFT code's and VASP's sizes differed by over a quarter at 17 of 48 sites of Ni, against 4% of the sites of most other elements.", "At Ni and In, a coarser mesh of k-points may change the gradient by up to a quarter, or by 0.04 × 10²¹ V/m² where it is small.", "The remaining notes are on the crystal's structure and ground state.", "The magnetic order is undecided, since the lowest states are too close to rank with confidence.", "A distortion to a lower symmetry strains the crystal by up to 0.2% and shifts atoms by up to 0.02 Å, which is averaged out in the structure that is given."]}, "run_times": {"this_property": ["Our DFT code, r²SCAN single point with electric field gradients (8 atoms, 3,630 k-points, spin-polarised): 2.8 min on 16 vCPUs (Intel Xeon).", "Our DFT code, r²SCAN single point with electric field gradients on a coarser k-mesh as a check (8 atoms, 1,728 k-points, spin-polarised): 80 s on 16 vCPUs (Intel Xeon).", "Our DFT code, r²SCAN single point (8 atoms, 720 k-points, spin-polarised): 92 s on 16 vCPUs (Intel Xeon).", "Together these used 91 vCPU-minutes."]}}